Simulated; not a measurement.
{"formula": "TlErS2", "space_group": "R-3m", "property": "electronic permittivity and Born charges", "method": {"name": "HSE06 perturbation theory, with the ions held, on the structure from r²SCAN+rVV10", "program": "our DFT code", "known_error": "In our tests of HSE06 on 19 crystals without moments, the electronic permittivity was typically 2% from the measured one, and at worst 35% too low, but no tested crystal had 4f in the core."}, "notes": ["The indices and the reflectance, at normal incidence, hold well below the gap and above the vibrations, and the polarisability is by Clausius and Mossotti's relation. A single permittivity is a mean over directions, and the single index and the reflectance follow from the mean electronic permittivity. The principal indices are listed lowest first, and the birefringence is their spread.", "Tensors have x along a and y in the plane of a and b, and a Born tensor is that of the atom at its site's listed position, with a row for each direction of the field.", "The structure's stability wasn't tested in HSE06.", "The values leave out spin–orbit coupling.", "The remaining notes are on the crystal's structure and ground state.", "Er is calculated as trivalent, with its 4f electrons held in the core, so their moment and levels are left out. Its PAW file is pslibrary's, regenerated with an added f projector that was set by agreement with VASP.", "The gap in r²SCAN+rVV10 is typically 20 to 30% too narrow, by our tests.", "With spin–orbit coupling a gap in r²SCAN+rVV10 is usually too narrow, so it needn't be nearer the real one than the gap without.", "The ground state's values with spin–orbit coupling are our DFT code's without it, plus the changes that VASP finds in r²SCAN, since our DFT code can't add it with our PAW files that hold 4f electrons in the core."], "caution": "The crystal's structure or ground state is in some doubt; see the notes after the results.", "structure": {"cell": {"a": 3.945, "c": 22.391}, "sites": [["Tl", "3a", 0, 0, 0], ["Er", "3b", 0, 0, 0.5], ["S", "6c", 0, 0, 0.2326]], "relaxed_in": "r²SCAN+rVV10", "starting_structure": "a measured one from the Crystallography Open Database"}, "values": {"electronic_permittivity": 6.46, "refractive_index": 2.54, "principal_refractive_indices": [2.496, 2.496, 2.63], "birefringence": 0.134, "reflectance_below_the_gap": 0.189, "electronic_polarisability_Å3_per_formula_unit": 15.5, "electronic_permittivity_tensor": [[6.23, 0, 0], [0, 6.23, 0], [0, 0, 6.92]], "born_charges_e": [{"site": "Tl", "mean": 2.15, "tensor": [[1.66, 0, 0], [0, 1.66, 0], [0, 0, 3.14]]}, {"site": "Er", "mean": 3.71, "tensor": [[4.12, 0, 0], [0, 4.12, 0], [0, 0, 2.89]]}, {"site": "S", "mean": -2.93, "tensor": [[-2.89, 0, 0], [0, -2.89, 0], [0, 0, -3.01]]}]}, "ground_state": {"method": "r²SCAN+rVV10", "program": "our DFT code", "energy_above_hull_meV_per_atom": 0, "magnetic_order_without_4f_moments": "none"}, "notes_on_the_results": {"notes": ["The field's first k-mesh was too coarse, so HSE06's response is from a finer one.", "The remaining notes are on the crystal's structure and ground state.", "The ground state's band edges weren't searched for again with spin–orbit coupling, so its gap with that may be too wide."]}, "run_times": {"this_property": ["Our DFT code, HSE06 single point (4 atoms, 49 k-points): 18 s on 16 vCPUs (AMD EPYC).", "Our DFT code, HSE06 DFPT permittivity and Born charges with their ground state (4 atoms, 49 k-points): 87 s on 16 vCPUs (AMD EPYC).", "Our DFT code, HSE06 DFPT permittivity and Born charges with their ground state (4 atoms, 196 k-points, 256-point k-mesh for the field's response in a reduced basis, 2,160-point k-mesh for the sum of the electric susceptibility, 3×3×3 k-mesh for the exact exchange in that response): 8.8 min on 32 vCPUs (AMD EPYC).", "Together these used 5.2 vCPU-hours."]}}